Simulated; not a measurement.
{"formula": "Ba2NiNpS5", "space_group": "Cmc2_1", "property": "magnetic ordering temperature, exchange couplings and magnons", "method": {"name": "r²SCAN+rVV10 fit to collinear orders' energies, with a classical Monte Carlo", "program": "The DFT code and UppASD 6.0.2", "known_error": "On insulators in our tests, it came within a quarter of the measured ordering temperature for 8 of 17, and was mostly too high."}, "notes": ["These values belong to the calculated collinear order, which may well not be the real one, and another order would have others.", "The couplings are from the energies of collinear orders, with the relaxed crystal held. 16 runs were made, in cells of up to 36 atoms. The k-meshes have 24 to 81 points.", "The Curie–Weiss temperature is much rougher than an ordering temperature, and can have the wrong sign where couplings compete.", "For Cr, Mn, Fe and Ni, r²SCAN's couplings are about 1.2 to 2.2 times too strong (judging by Alaei et al., arXiv:2504.15764). Classical spins order too low, which partly hides that in the temperature.", "The remaining notes are on the crystal's structure and ground state.", "A partly filled 5f shell has several states in r²SCAN, and a calculation can end in one that is up to 0.1 eV per atom above the lowest, with another gap and another ranking of the magnetic orders.", "The ground state's moments on neptunium are the spins alone, without the orbital moments that spin–orbit coupling brings. The real moments on neptunium, and their order, may be quite different, or they may vanish.", "r²SCAN puts the filled 5f levels of neptunium too high and the empty ones too low, so the real gap may be much wider than r²SCAN's.", "r²SCAN+rVV10 can choose the wrong magnetic order, or give one to a crystal that really has none."], "caution": "Some of these results are doubtful; see the notes after them.", "structure": {"cell": {"a": 4.16, "b": 17.379, "c": 12.726}, "sites": [["Ba", "4a", 0, 0.1222, 0], ["Ba", "4a", 0, 0.1155, 0.3584], ["Ni", "4a", 0, 0.4436, 0.0978], ["Np", "4a", 0, 0.1933, 0.6884], ["S", "4a", 0, 0.039, 0.6705], ["S", "4a", 0, 0.3148, 0.0457], ["S", "4a", 0, 0.3025, 0.3279], ["S", "4a", 0, 0.3433, 0.6798], ["S", "4a", 0, 0.5004, 0.9394]], "relaxed_in": "r²SCAN+rVV10", "starting_structure": "a calculated one from the Alexandria database"}, "values": {"neel_temperature_K": null}, "ground_state": {"method": "r²SCAN+rVV10", "program": "dft", "energy_above_hull_meV_per_atom": 27, "magnetic_order": "antiferromagnetic"}, "notes_on_the_results": {"notes": ["Because of the f moments of Np, none of the figures below is given as a value.", "They are fitted to E = −Σ J e·e over pairs of unit vectors, so a positive J favours parallel spins. There are 7 couplings, out to 7.0 Å, which take in those of longer bonds. Of the couplings, 5 are too small to tell from none, and taken as none. The fit has no separate term for one bond within that reach, at 6.78 Å, so its coupling is either missing or taken in by others. The fit misses the energies by 1.4 meV per spin, where those energies span 26 meV per spin. So large a misfit could hide weak couplings that matter, so the results are rough. The spins are Ni 2.0 and Np 3.0 μB, by the orders' net moments. Spin–orbit coupling is left out, and the functional describes the f moments of Np badly, so what follows may be far from the truth.", "The chief couplings in meV, each with the first atom's number of such neighbours and how their spins lie: Ni–Ni −20.8 (2 at 4.16 Å, opposed), −1.5 (2 at 6.66 Å, parallel).", "All of one atom's couplings add up to: Ni +38.6, Np 0.00 meV. In such a sum each counts as positive where it favours this order. In the model, parallel spins lie 21 meV per spin above this order, with the structure held.", "Cooled in UppASD, the model ends in a spiral or canted state, 1.5 meV per spin below this order. That gain is 13.1% of the cooled state's energy. In that state the Ni–Ni pairs at 6.66 Å that are parallel in this order have a mean cosine of −1.00. The gain is under twice what the fit misses its own energies by, so it doesn't show which state is really lower.", "In a classical Monte Carlo (UppASD) the cooled state orders at 40 K, against 172 K in mean field. That state isn't the collinear order that was calculated. In two directions or three the order has next to no stiffness against a slow twist, since its couplings are weak there, or cancel. The Monte Carlo's figure then rests on what little holds the order together, and on the shape of the sample that was simulated, so it isn't given as a value. Whether and where the real crystal orders would also depend on quantum fluctuations and on the anisotropy, which is left out. The Curie–Weiss temperature is −53 K for these classical spins.", "With the same couplings, quantum spins that all had one S would have mean-field and Curie–Weiss temperatures (S + 1)/S times as large as these classical ones. But the model's moments differ in size, and if the real spins do too, no such factor holds.", "The remaining notes are on the crystal's structure and ground state.", "The ground state's band edges weren't searched for again with spin–orbit coupling, so its gap with that may be too wide."]}, "run_times": {"this_property": ["r²SCAN+rVV10 single point, 16 runs (spin-polarised): from 2.5 min (18 atoms, 81 k-points) to 55 min (36 atoms, 24 k-points) on 16 vCPUs, summing to 2.6 h.", "UppASD, classical Heisenberg Monte Carlo temperature scan with the model's ground state (8 spins and 8 couplings per cell, supercells of some thousands of spins): 28 s on 16 vCPUs (Intel Xeon).", "Together these used 42 vCPU-hours."]}}